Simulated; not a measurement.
{"formula": "Tl4Y3NpTe8", "space_group": "R-3m", "property": "orbital make-up of the electronic states", "method": {"name": "r²SCAN+rVV10, with Löwdin's projections of the states", "program": "our DFT code", "known_error": "In our tests on 61 crystals, our DFT code and VASP agreed within 0.05 eV on a centre and 1 point on a share nine times in ten, but another choice of orbitals often changes a share by 10 to 60% of itself, and typically moves a centre by 0.1 eV, or by 0.3 for an early metal's d and 0.7 for a metal's p."}, "notes": ["Our DFT code projects the states on free atoms' orbitals, made orthogonal by Löwdin's method, and our own script averages over energy, so counts and shares are approximate.", "A shell's centre is the mean energy of the middle 80% of its filled states, over all its element's atoms, and its marks are the means around their 10% and 90% points. Its count includes its share of the bonds, so a formally empty shell has one too.", "Energies are from the valence-band top, and states are counted down to −12 eV, or −17 for Tl 6s, Tl 6p, Y 4d, Np 6d, Te 5s and Te 5p. A shell may have gaps between its marks, so its centre is a mean and needn't be a level. Weight in a distant band can pull a mark far out, and the centre too.", "In reality the 5f states of Np are much changed by spin–orbit coupling and by correlation, which are left out, so their figures are only a rough guide.", "The shares of the highest filled and the lowest empty state are means over any states that are degenerate with them. Those within 0.3 eV can differ, since a flatter band nearby can outweigh that state.", "The rest of the states lies in shells that aren't named, such as most elements' outer s, or in no orbital, as between the atoms. Most metals' empty p shells aren't projected on, so their neighbours' counts and shares take in part of that weight.", "The d shells of Y and Np are wide enough to take in part of the neighbours' states, so their weight in the filled states can be too high.", "These states are calculated without spin–orbit coupling, which would split Te 5p and Tl 6p, and could mix or swap the make-up of the band edges.", "The remaining notes are on the crystal's structure and ground state.", "A partly filled 5f shell has several states in r²SCAN, and a calculation can end in one that is up to 0.1 eV per atom above the lowest, with another gap and another ranking of the magnetic orders.", "The ground state's moments on neptunium are the spins alone, without the orbital moments that spin–orbit coupling brings. The real moments on neptunium, and their order, may be quite different, or they may vanish.", "The ground state's band edges weren't searched for again with spin–orbit coupling, so its gap with that may be too wide. The ground state's two gaps alone don't show whether spin–orbit coupling has inverted the bands.", "With moments on an open 5f shell, the gap in r²SCAN+rVV10 was typically one to two thirds of HSE06's in our tests, both without spin–orbit coupling, which may narrow them.", "With spin–orbit coupling a gap in r²SCAN+rVV10 is usually too narrow, unless the bands are inverted, so it needn't be nearer the real one than the gap without.", "r²SCAN+rVV10 can choose the wrong magnetic order, or give one to a crystal that really has none."], "caution": "The crystal's structure or ground state is in some doubt; see the notes after the results.", "structure": {"cell": {"a": 8.891, "c": 24.205}, "sites": [["Tl", "3a", 0, 0, 0], ["Tl", "9e", 0.5, 0, 0], ["Y", "9d", 0.5, 0, 0.5], ["Np", "3b", 0, 0, 0.5], ["Te", "6c", 0, 0, 0.2384], ["Te", "18h", 0.1639, 0.8361, 0.0942]], "relaxed_in": "r²SCAN+rVV10", "starting_structure": "a calculated one from the Alexandria database"}, "values": {"filled_shells": {"Tl 6s": {"electrons_per_atom": 1.9, "centre_eV": -5.28, "lower_mark_eV": -6.4, "upper_mark_eV": -1.6}, "Tl 6p": {"electrons_per_atom": 1.0, "centre_eV": null, "lower_mark_eV": null, "upper_mark_eV": -2.0}, "Y 4d": {"electrons_per_atom": 1.8, "centre_eV": null, "lower_mark_eV": null, "upper_mark_eV": -1.6}, "Np 6d": {"electrons_per_atom": 2.0, "centre_eV": null, "lower_mark_eV": null, "upper_mark_eV": -1.7}, "Np 5f": {"electrons_per_atom": 4.2, "centre_eV": -0.95, "lower_mark_eV": -2.0, "upper_mark_eV": -0.6}, "Te 5s": {"electrons_per_atom": 1.7, "centre_eV": -11.09, "lower_mark_eV": -11.8, "upper_mark_eV": -9.8}, "Te 5p": {"electrons_per_atom": 4.5, "centre_eV": -2.59, "lower_mark_eV": -4.4, "upper_mark_eV": -1.4}}, "shares_within_0.3_eV_of_the_valence_band_top_percent": {"Te 5p": 62, "Tl 6s": 18, "Np 5f": 15, "Y 4d": 2, "Tl 6p": 1, "Te 5s": 1, "Np 6d": 1, "the rest": 1}, "shares_within_0.3_eV_of_the_conduction_band_bottom_percent": {"Np 5f": 42, "Y 4d": 35, "Np 6d": 10, "Te 5p": 5, "Tl 6p": 2, "the rest": 6}, "shares_of_the_highest_filled_state_percent": {"Te 5p": 66, "Tl 6s": 21, "Np 5f": 11, "Te 5s": 1, "the rest": 1}, "shares_of_the_lowest_empty_state_percent": {"Y 4d": 60, "Np 6d": 20, "Te 5p": 9, "Te 5s": 1, "the rest": 9}}, "ground_state": {"method": "r²SCAN+rVV10", "program": "our DFT code", "energy_above_hull_meV_per_atom": 2, "magnetic_order": "antiferromagnetic", "kind_of_order_is_decided_in_this_method": false}, "notes_on_the_results": {"notes": ["Part of Tl 6p lies far down, among the s bands, which pull its lower mark down to −11.2 eV, and can pull its centre too, which comes out at −4.52 eV, so neither is given as a value.", "Part of Y 4d lies far down, among the s bands, which pull its lower mark down to −9.3 eV, and can pull its centre too, which comes out at −3.09 eV, so neither is given as a value.", "Part of Np 6d lies far down, among the s bands, which pull its lower mark down to −10.8 eV, and can pull its centre too, which comes out at −3.61 eV, so neither is given as a value.", "The remaining notes are on the crystal's structure and ground state.", "The magnetic order is undecided, since the lowest states are too close to rank with confidence. The spins lie 8.9 Å or more apart and hardly couple, so they would be paramagnetic at all but the lowest temperatures."]}, "run_times": {"this_property": ["Our DFT code, r²SCAN+rVV10 single point with density of states (32 atoms, 4×4×4 k-mesh, 8×8×8 k-mesh for the density of states, spin-polarised): 12 min on 16 vCPUs (Intel Xeon)."]}}